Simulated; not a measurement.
{"formula": "TiTaCrCo", "space_group": "F-43m", "property": "orbital make-up of the electronic states", "method": {"name": "r²SCAN, with Löwdin's projections of the states", "program": "our DFT code", "known_error": "In our tests on 61 crystals, our DFT code and VASP agreed within 0.05 eV on a centre and 1 point on a share nine times in ten, but another choice of orbitals often changes a share by 10 to 60% of itself, and typically moves a centre by 0.1 eV, or by 0.3 for an early metal's d and 0.7 for a metal's p."}, "notes": ["Our DFT code projects the states on free atoms' orbitals, made orthogonal by Löwdin's method, and our own script averages over energy, so counts and shares are approximate.", "A shell's centre is the mean energy of the middle 80% of its filled states, over all its element's atoms, and its marks are the means around their 10% and 90% points. Its count includes its share of the bonds, so a formally empty shell has one too.", "Energies are from the Fermi level, and states are counted down to −12 eV, or −17 for Ti 3d, Ta 5d and Cr 3d. A shell may have gaps between its marks, so its centre is a mean and needn't be a level. Weight in a distant band can pull a mark far out, and the centre too.", "Densities of states are of both spins, and are converged to about 5%, except beside narrow peaks and in dips. Those at the Fermi level are averaged over about 0.1 eV, so beside a steep edge they take in its tail.", "The rest of the states lies in shells that aren't named, such as most elements' outer s, or in no orbital, as between the atoms. Most metals' empty p shells aren't projected on, so their neighbours' counts and shares take in part of that weight.", "These states are calculated without spin–orbit coupling, which would split Ta 5d.", "The remaining notes are on the crystal's structure and ground state.", "r²SCAN puts the magnetic metals Cr, Fe and Co too low in energy beside many of their compounds, so one that has been made can seem unstable, most of all where that element is among its competing phases.", "r²SCAN can give a metal moments that are too large, or that the real one lacks, and can choose the wrong order."], "structure": {"cell": {"a": 6.046}, "sites": [["Ti", "4a", 0, 0, 0], ["Ta", "4b", 0.5, 0.5, 0.5], ["Cr", "4c", 0.25, 0.25, 0.25], ["Co", "4d", 0.75, 0.75, 0.75]], "relaxed_in": "r²SCAN", "starting_structure": "a calculated one from the Alexandria database"}, "values": {"filled_shells": {"Ti 3d": {"electrons_per_atom": 2.9, "centre_eV": -1.96, "lower_mark_eV": -4.0, "upper_mark_eV": -0.6}, "Ta 5d": {"electrons_per_atom": 4.1, "centre_eV": -2.49, "lower_mark_eV": -4.1, "upper_mark_eV": -0.9}, "Cr 3d": {"electrons_per_atom": 5.4, "centre_eV": -1.34, "lower_mark_eV": -3.5, "upper_mark_eV": -0.4}, "Co 3d": {"electrons_per_atom": 7.8, "centre_eV": -2.51, "lower_mark_eV": -3.8, "upper_mark_eV": -1.0}}, "states_at_the_fermi_level_per_eV_per_atom": 0.37, "mean_states_per_eV_per_atom_in_ranges_from_the_fermi_level": {"−1.5 to 0 eV": 1.32, "−0.3 to 0 eV": 0.48, "0 to 0.3 eV": 0.51, "0 to 1.5 eV": 0.74}, "shares_at_the_fermi_level_percent": {"Cr 3d": 29, "Ti 3d": 20, "Ta 5d": 17, "Co 3d": 14, "the rest": 20}, "states_at_the_fermi_level_per_eV_per_atom_of_its_element": {"Ti 3d": 0.28, "Ta 5d": 0.25, "Cr 3d": 0.43, "Co 3d": 0.2}}, "ground_state": {"method": "r²SCAN", "program": "our DFT code", "energy_above_hull_meV_per_atom": 115, "magnetic_order": "antiferromagnetic"}, "notes_on_the_results": {"notes": ["Within 1.5 eV of the Fermi level the density of states, per eV and atom and averaged over about 0.1 eV, is highest (1.98) at −1.05 eV. Within 1.5 eV of the Fermi level it is lowest (0.34) at −0.05 eV."]}, "run_times": {"this_property": ["Our DFT code, r²SCAN single point with density of states (8 atoms, 384 k-points, 2,475-point k-mesh for the density of states, spin-polarised): 63 s on 16 vCPUs (AMD EPYC)."]}}